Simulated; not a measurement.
{"formula": "RbNpWO6", "space_group": "Imma", "property": "relaxed structure and formation energy", "method": {"name": "r²SCAN+U (U = 1 eV on Np and 3 eV on W)", "program": "dft", "known_error": "On 18 oxides and halides of Np and Pu in our tests, each left out of the fit of its elements' energies, it missed measured formation enthalpies by 0.04 eV per atom on average, but, partly against estimated enthalpies, it put some halides 0.05 to 0.27 too low."}, "notes": ["A learned potential took the relaxation's first steps, and DFT finished it. No distortion of lower symmetry was looked for, except any that an order of spins or orbitals brings, so the crystal may be unstable against one.", "The values with spin–orbit coupling rest on a further run, with no atom moved and the spins started along c. All the others leave it out.", "The hull is built from a list of measured and predicted phases of these elements, in the same method. Most of those were relaxed by a learned potential and then loosely by DFT, which in a few left the potential's cell as it was.", "The energies of the metals with a U, and of O₂, F₂ and Cl₂, each have a shift that is fitted to measured formation enthalpies.", "A label such as O1 counts that element's sites, in the structure's order.", "The formation energy is relative to bcc Rb, Np's fitted energy, W's fitted energy and O₂'s fitted energy.", "Our list of phases has no other structure of this formula, so none was compared.", "The moments on neptunium are the spins alone, without the orbital moment, which opposes the spin and is usually as large or larger. The real moments on neptunium, and their order, may be quite different, or they may vanish.", "Neptunium has no stable isotope, so this crystal is radioactive.", "Its gap is called direct or indirect in the zone of the magnetic cell, which is twice as large as the crystal's primitive cell and folds its bands.", "The formation energy isn't corrected for spin–orbit coupling.", "In our tests on NpO₂ and PuO₂, the gap in r²SCAN+U was 0.9 to 1.4 eV too narrow (against the measured gaps in McCleskey et al., J. Appl. Phys. 113, 013515, 2013).", "With spin–orbit coupling a gap in r²SCAN+U is usually too narrow, so it needn't be nearer the real one than the gap without.", "r²SCAN+U can choose the wrong magnetic order, or give one to a crystal that really has none."], "caution": "Some of these results are doubtful; see the notes after them.", "structure": {"cell": {"a": 7.407, "b": 7.807, "c": 10.776}, "sites": [["Rb", "4e", 0, 0.25, 0.6], ["Np", "4a", 0, 0, 0], ["W", "4c", 0.25, 0.25, 0.25], ["O", "4e", 0, 0.25, 0.2959], ["O", "4e", 0, 0.25, 0.9277], ["O", "16j", 0.2057, 0.0769, 0.129]], "relaxed_in": "r²SCAN+U (U = 1 eV on Np and 3 eV on W)", "before_relaxation": {"source": "a calculated one from the Alexandria database", "space_group": "Imma", "cell": {"a": 7.508, "b": 7.797, "c": 10.879}, "sites": [["Rb", "4e", 0, 0.25, 0.6209], ["Np", "4a", 0, 0, 0], ["W", "4c", 0.25, 0.25, 0.25], ["O", "4e", 0, 0.25, 0.2993], ["O", "4e", 0, 0.25, 0.9262], ["O", "16j", 0.2021, 0.0725, 0.1286]]}}, "values": {"formation_energy_eV_per_atom": -2.602, "energy_above_hull_meV_per_atom": 70, "band_gap_eV": 1.37, "gap_is_direct": false, "least_direct_gap_eV": 1.43, "density_g_per_cm3": 6.42, "volume_Å3_per_atom": 17.31, "magnetic_order": "antiferromagnetic", "kind_of_order_is_decided_in_this_method": true, "net_moment_μB_per_formula_unit": 0.0, "band_gap_with_spin_orbit_eV": 1.21, "dimensions_of_bonding": 3, "is_polar": false, "nearest_neighbours_Å": {"W–O": 1.91, "Np–O": 2.1, "Rb–O": 3.28}, "neighbours": {"Rb": "12 O at 3.28 to 3.72 Å [6 more O at 4.06 to 4.17 Å]", "Np": "6 O (2 at 2.10 and 4 at 2.15 Å) [NpO₆ octahedron]", "W": "6 O (4 at 1.91 and 2 at 1.92 Å) [WO₆ octahedron]", "O1": "2 W at 1.92 Å (150° apart) and 1 Rb at 3.28 Å", "O2": "2 Np at 2.10 Å (136° apart) and 3 Rb (1 at 3.53 and 2 at 3.72 Å)", "O3": "1 W at 1.91 Å, 1 Np at 2.15 Å and 2 Rb at 3.37 and 3.56 Å"}, "shortest_distances_of_other_pairs_Å": {"W–W": 3.7, "Np–W": 3.81, "Np–Np": 3.9}, "lowest_mixture_of_other_formulas": [{"formula": "Rb2W4O13", "space_group": "P1", "share_of_atoms": 0.528, "formation_energy_eV_per_atom": -2.284, "structure_is_by_analogy": true}, {"formula": "Rb2Np2O7", "space_group": "Imma", "share_of_atoms": 0.306, "formation_energy_eV_per_atom": -2.801, "structure_is_by_analogy": true}, {"formula": "NpO2", "space_group": "Fm-3m", "share_of_atoms": 0.167, "formation_energy_eV_per_atom": -3.662, "structure_is_from": "the Materials Project"}], "energy_above_that_mixture_meV_per_atom": 70}, "notes_on_the_results": {"notes": ["Through its 6 O, Np shares corners with 2 Np (Np–O–Np 136°) and 4 W. Through its 6 O, W shares corners with 4 Np and 2 W (W–O–W 150°). That count leaves out Rb.", "Occupations of the f and d shells' natural orbitals, out of 1 for each spin, with U = 1 eV on Np and 3 eV on W: Np, majority 0.99, 0.98, 0.31, 0.26, 0.17, 0.10, 0.09 and minority 0.18, 0.17, 0.16, 0.08 × 2, 0.05, 0.00; W, 0.40, 0.39, 0.34, 0.33, 0.31 in both spins. These 5f orbitals are found without spin–orbit coupling, which would mix them, so the real states are combinations of them.", "The electrons with a U may settle in several states, and this is the lowest that a search found in this cell.", "Its band edges weren't searched for again with spin–orbit coupling, so its gap with that may be too wide."]}, "run_times": {"relaxation_and_ground_state": ["The learned potential PET-OMat, first guess at the structure, which DFT may not use (18 atoms): 7 s on 4 vCPUs (Intel Xeon).", "r²SCAN+U single point, 7 runs: from 34 s (18 atoms, 72 k-points, light settings) to 99 s (36 atoms, 8 k-points, spin-polarised, light settings) on 4 vCPUs (Intel Xeon), summing to 7.5 min.", "r²SCAN+U single point, 11 runs (spin-polarised): from 32 s (18 atoms, 3×3×3 k-mesh) to 2.6 min (36 atoms, 64 k-points) on 16 vCPUs, summing to 12 min.", "r²SCAN+U search for the lowest filling of the orbitals, 2 runs (spin-polarised, light settings): 70 s (36 atoms, 4 k-points) and 1.8 min (18 atoms, 2×2×2 k-mesh) on 4 vCPUs (Intel Xeon).", "r²SCAN+U relaxation (18 atoms, 72 k-points, spin-polarised, 10 steps): 2.9 min on 16 vCPUs (Intel Xeon).", "r²SCAN+U single point with band energies, 5 runs (36 atoms, spin-polarised): from 58 s (18 k-points, bands at 13 k-points) to 1.8 min (64 k-points, bands at 27 k-points) on 16 vCPUs, summing to 6.7 min.", "r²SCAN+U+SOC single point with band energies (36 atoms, 18 k-points, bands at 13 k-points): 12 min on 16 vCPUs (Intel Xeon).", "Together these used 9.6 vCPU-hours."]}}